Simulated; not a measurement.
{"formula": "Nd5Bi3", "space_group": "P6_3/mcm", "property": "orbital make-up of the electronic states", "method": {"name": "r²SCAN+rVV10, with Löwdin's projections of the states", "program": "our DFT code", "known_error": "In our tests on 61 crystals, our DFT code and VASP agreed within 0.05 eV on a centre and 1 point on a share nine times in ten, but another choice of orbitals often changes a share by 10 to 60% of itself, and typically moves a centre by 0.1 eV, or by 0.3 for an early metal's d and 0.7 for a metal's p."}, "notes": ["Our DFT code projects the states on free atoms' orbitals, made orthogonal by Löwdin's method, and our own script averages over energy, so counts and shares are approximate.", "A shell's centre is the mean energy of the middle 80% of its filled states, over all its element's atoms, and its marks are the means around their 10% and 90% points. Its count includes its share of the bonds, so a formally empty shell has one too.", "Energies are from the Fermi level, and states are counted down to −17 eV. A shell may have gaps between its marks, so its centre is a mean and needn't be a level. Weight in a distant band can pull a mark far out, and the centre too.", "Densities of states are of both spins, and are converged to about 5%, except beside narrow peaks and in dips. Those at the Fermi level are averaged over about 0.1 eV, so beside a steep edge they take in its tail.", "The rest of the states lies in shells that aren't named, such as most elements' outer s, or in no orbital, as between the atoms. Most metals' empty p shells aren't projected on, so their neighbours' counts and shares take in part of that weight.", "The d shell of Nd is wide enough to take in part of the neighbours' states, so its weight in the filled states and at the Fermi level can be too high.", "These states are calculated without spin–orbit coupling, which would split Bi 6p.", "The remaining notes are on the crystal's structure and ground state.", "Nd is calculated as trivalent, with its 4f electrons held in the core, so their moment and levels are left out. Its PAW file is pslibrary's, regenerated with an added f projector that was set by agreement with VASP.", "The ground state's values with spin–orbit coupling are our DFT code's without it, plus the changes that VASP finds in r²SCAN, since our DFT code can't add it with our PAW files that hold 4f electrons in the core."], "caution": "The crystal's structure or ground state is in some doubt; see the notes after the results.", "values": {"filled_shells": {"Nd 5d": {"electrons_per_atom": 2.2, "centre_eV": -1.6, "lower_mark_eV": null, "upper_mark_eV": -0.2}, "Bi 6s": {"electrons_per_atom": 1.6, "centre_eV": -11.09, "lower_mark_eV": -11.4, "upper_mark_eV": -10.4}, "Bi 6p": {"electrons_per_atom": 3.6, "centre_eV": -2.69, "lower_mark_eV": -3.9, "upper_mark_eV": -1.6}}, "states_at_the_fermi_level_per_eV_per_atom": 0.81, "mean_states_per_eV_per_atom_in_ranges_from_the_fermi_level": {"−1.5 to 0 eV": 0.52, "−0.3 to 0 eV": 0.92, "0 to 0.3 eV": 0.59, "0 to 1.5 eV": 0.79}, "shares_at_the_fermi_level_percent": {"Nd 5d": 91, "Bi 6p": 4, "the rest": 5}, "states_at_the_fermi_level_per_eV_per_atom_of_its_element": {"Nd 5d": 1.18, "Bi 6s": 0.005, "Bi 6p": 0.083}}, "structure": {"cell": {"a": 9.449, "c": 6.536}, "sites": [["Nd", "4d", "1/3", "2/3", 0], ["Nd", "6g", 0.2488, 0, 0.25], ["Bi", "6g", 0.6141, 0, 0.25]], "relaxed_in": "r²SCAN+rVV10", "starting_structure": "a calculated one from the Materials Project"}, "ground_state": {"method": "r²SCAN+rVV10", "program": "our DFT code", "energy_above_hull_meV_per_atom": 0, "magnetic_order_without_4f_moments": "none"}, "notes_on_the_results": {"notes": ["Part of Nd 5d lies far down, among the s bands, which pull its lower mark down to −5.5 eV, so that isn't given as a value.", "Within 1.5 eV of the Fermi level the density of states, per eV and atom and averaged over about 0.1 eV, is highest (1.45) at +1.05 eV. It stays above half of that from +0.78 to +1.38 eV. Within 1.5 eV of the Fermi level it is lowest (0.021) at −1.05 eV.", "The remaining notes are on the crystal's structure and ground state.", "Learned potentials relaxed some other structures of this formula and put them higher, and DFT didn't calculate them, so one may still be lower."]}, "run_times": {"this_property": ["Our DFT code, r²SCAN+rVV10 single point with density of states (16 atoms, 150 k-points, 640-point k-mesh for the density of states): 71 s on 16 vCPUs (AMD EPYC)."]}}